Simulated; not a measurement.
{"material": "Zn(0001) on MgSiN₂(100) (β-NaFeO₂ structure)", "family": "metal films on covalent crystals", "design": {"metal": "Zn(0001)", "substrate": "MgSiN2(100)"}, "interface": "Zn(0001) on MgSiN₂(100) (β-NaFeO₂ structure)", "metal_structure": "hcp", "model": "A clean film on a clean face, at 0 K. It is strained to a common cell with at least six of its atoms to a layer, and never to a smaller one or a multiple of that, even where the two lattices match, so it usually meets the face at many different sites. The work of adhesion is the work to part them, or twice the metal's surface energy if that is less. The contact angle follows from it by the Young–Dupré equation.", "method": "r²SCAN+rVV10 with PAW at 450 eV, in the DFT code. The learned potential PET-MAD searched for the face's reconstruction and the film's placing, and DFT relaxed the lowest that it found, with the ceramic's lower half held and the film's outer layers rigid. There is no dipole correction. The metal's surface energy is for the film's own strain, by r²SCAN+rVV10, with its own PAW datasets and a smooth cutoff centred on 360 eV. The crystal was strained in the plane as the film is, and its planes' spacing was relaxed. A slab of eight such planes, with one cell in the plane and so no room to reconstruct, was relaxed, and counted from that crystal. With no strain that method gives 0.58 J/m², against 0.58 at 450 eV in the DFT code. Each material's crystal, the ceramic's surface energy and an insulator's band edges were calculated once beforehand, and aren't among this design's timed runs. The crystals and edges are from the DFT code, and a surface energy whose method isn't given above is from the DFT code.", "check_against_measurements": {"summary": "This method failed its check. The work of adhesion was compared with published wetting, mostly read at second hand. Nearly all is of liquid drops, whose works were divided by 0.78, the median ratio of the liquids' measured tensions to the calculated surface energies. On 27 pairs, changes were 0.65 J/m² off, where 0.45 was allowed and predicting none gives 0.61, and the values were 0.7 J/m² too high on average, perhaps because the measured faces were oxidised. Changes of metal on one crystal were 0.44 off, against 0.70, and changes of crystal 0.92, against 0.36. The angle was not scored, and the height and the barrier are unchecked. Only six of the listed crystals were compared, and no film of Sb, Bi or a compound.", "properties": {}}, "caution": "Some of these results are doubtful; see the notes after them.", "work_of_adhesion_J_per_m2": 1.02, "work_to_part_J_per_m2": 1.4, "work_to_part_before_sides_relax_J_per_m2": 3.07, "work_to_part_by_PET_MAD_J_per_m2": 1.18, "given_back_as_sides_relax_J_per_m2": {"film": 1.04, "ceramic": 0.62}, "contact_angle_degrees": 0, "metal_surface_energy_J_per_m2": 0.51, "ceramic_surface_energy_mean_of_both_faces_J_per_m2": 2.28, "first_layer_above_highest_ceramic_atom_angstrom": 2.61, "first_layer_to_nearest_ceramic_atom": {"Zn–N": {"least_angstrom": 1.92, "mean_angstrom": 3.19, "film_atoms": 12, "film_atoms_near_the_least": 4, "near_means_within_angstrom": 0.35}, "Zn–Mg": {"least_angstrom": 2.94, "mean_angstrom": 3.5, "film_atoms": 12, "film_atoms_near_the_least": 5, "near_means_within_angstrom": 0.35}, "Zn–Si": {"least_angstrom": 2.42, "mean_angstrom": 3.52, "film_atoms": 12, "film_atoms_near_the_least": 3, "near_means_within_angstrom": 0.35}}, "in_the_top_angstrom_of_a_cell_of_the_bare_face": "3 N, 2 Mg and 2 Si", "area_angstrom2": 64.2, "film_principal_strains": [-0.049, -0.0524], "angle_as_laid_between_film_shortest_in_plane_bond_and_face_shortest_repeat_degrees": 0.0, "k_mesh": [5, 2, 1], "electron_barrier_with_HSE06_edges_eV": 3.17, "ceramic_HSE06_gap_on_its_mesh_eV": 5.58, "barrier_range_over_the_middle_atoms_eV": 0.55, "barrier_definition": "The bulk's HSE06 conduction edge, lined up on the electrostatic potential at the slab's middle atoms, less the slab's r²SCAN+rVV10 Fermi level. The range is the span of those atoms' line-ups. That span is between single sites of a thin, relaxed slab, and isn't the mean's error. In 173 test designs the innermost atoms alone moved the mean by at most about 0.25 eV.", "bulk_HSE06_and_r2SCAN_edges_seconds_on_16_CPUs": 57, "crystals": ["MgSiN₂ is indexed in Pna21, with a = 5.263 Å, b = 6.444 Å, c = 4.979 Å, as DFT relaxed it. It started from the Materials Project's entry mp-3677, which PET-MAD relaxed first."], "structure_relaxed_by_PET_MAD": {"cell_angstrom": [[0.0, 4.979, 0.0], [-12.888, 0.0, 0.0], [0.0, 0.0, 30.468]], "elements": ["N", "N", "Mg", "Mg", "Si", "Si", "N", "N", "N", "N", "Si", "Si", "Mg", "Mg", "N", "N", "N", "N", "Mg", "Mg", "Si", "Si", "N", "N", "N", "N", "Si", "Si", "Mg", "Mg", "N", "N", "N", "N", "Mg", "Mg", "Si", "Si", "N", "N", "N", "N", "Si", "Si", "Mg", "Mg", "N", "N", "N", "N", "Mg", "Mg", "Si", "Si", "N", "N", "N", "N", "Si", "Si", "Mg", "Mg", "N", "N", "Zn", "Zn", "Zn", "Zn", "Zn", "Zn", "Zn", "Zn", "Zn", "Zn", "Zn", "Zn", "Zn", "Zn", "Zn", "Zn", "Zn", "Zn", "Zn", "Zn", "Zn", "Zn", "Zn", "Zn", "Zn", "Zn", "Zn", "Zn", "Zn", "Zn", "Zn", "Zn", "Zn", "Zn", "Zn", "Zn", "Zn", "Zn", "Zn", "Zn", "Zn", "Zn", "Zn", "Zn", "Zn", "Zn", "Zn", "Zn"], "positions_angstrom": [[-5.499, 4.513, 5.5], [-11.943, 4.513, 5.5], [-5.625, 2.503, 5.537], [-12.069, 2.503, 5.537], [-2.481, 2.601, 6.056], [-8.925, 2.601, 6.056], [-2.608, 4.218, 5.852], [-9.052, 4.218, 5.852], [-3.867, 1.714, 6.28], [-10.311, 1.714, 6.28], [-4.124, 4.934, 6.349], [-10.567, 4.934, 6.349], [-0.771, 4.92, 6.391], [-7.215, 4.92, 6.391], [-0.985, 2.024, 6.592], [-7.428, 2.024, 6.592], [-4.21, 4.555, 8.116], [-10.654, 4.555, 8.116], [-4.063, 2.438, 8.281], [-10.506, 2.438, 8.281], [-0.795, 2.505, 8.318], [-7.239, 2.505, 8.318], [-0.62, 4.223, 8.411], [-7.064, 4.223, 8.411], [-5.841, 1.727, 8.925], [-12.285, 1.727, 8.925], [-5.635, 0.001, 9.025], [-12.079, 0.001, 9.025], [-2.43, 4.919, 9.099], [-8.874, 4.919, 9.099], [-2.22, 2.043, 9.228], [-8.664, 2.043, 9.228], [-5.461, 4.542, 10.732], [-11.905, 4.545, 10.73], [-5.669, 2.433, 10.866], [-12.112, 2.44, 10.862], [-2.416, 2.498, 10.929], [-8.859, 2.491, 10.93], [-2.611, 4.223, 11.036], [-9.056, 4.217, 11.04], [-3.845, 1.736, 11.548], [-10.291, 1.733, 11.542], [-4.034, 0.008, 11.645], [-10.481, 0.005, 11.647], [-0.815, 4.928, 11.75], [-7.26, 4.909, 11.763], [-0.999, 2.07, 11.888], [-7.446, 2.051, 11.893], [-4.226, 4.528, 13.345], [-10.685, 4.539, 13.347], [-4.034, 2.434, 13.498], [-10.464, 2.42, 13.488], [-0.876, 2.513, 13.59], [-7.314, 2.459, 13.608], [-0.665, 4.253, 13.724], [-7.11, 4.195, 13.74], [-5.851, 1.701, 14.21], [-12.298, 1.773, 14.234], [-5.651, -0.028, 14.248], [-12.097, 0.024, 14.264], [-2.473, -0.024, 14.491], [-8.929, -0.096, 14.489], [-2.286, 2.059, 14.468], [-8.729, 1.992, 14.475], [-2.923, 0.21, 17.69], [-2.36, 2.417, 16.369], [-5.627, 1.793, 16.243], [-7.287, 0.49, 17.856], [-5.116, 4.284, 16.571], [-6.91, 2.98, 18.048], [-8.733, 2.105, 16.4], [-11.53, -0.076, 16.647], [-9.377, 4.126, 17.79], [-12.12, 2.496, 16.138], [-13.399, 1.356, 18.013], [-13.68, 3.845, 17.805], [-3.13, 1.508, 20.236], [-3.045, 3.971, 20.227], [-4.061, 2.689, 18.225], [-6.955, 1.645, 20.258], [-5.069, 0.194, 19.096], [-7.14, 4.129, 20.273], [-9.618, 2.843, 20.254], [-10.544, 1.691, 18.188], [-9.446, 0.394, 20.219], [-11.526, 4.229, 19.183], [-13.408, 2.715, 20.233], [-13.618, 0.234, 20.276], [-3.38, 0.311, 22.598], [-3.38, 2.801, 22.598], [-5.528, 1.556, 22.598], [-7.676, 0.311, 22.598], [-5.528, 4.045, 22.598], [-7.676, 2.801, 22.598], [-9.824, 1.556, 22.598], [-11.972, 0.311, 22.598], [-9.824, 4.045, 22.598], [-11.972, 2.801, 22.598], [-14.12, 1.556, 22.598], [-14.12, 4.045, 22.598], [-2.664, 1.556, 24.968], [-2.664, 4.045, 24.968], [-4.812, 2.801, 24.968], [-6.96, 1.556, 24.968], [-4.812, 0.311, 24.968], [-6.96, 4.045, 24.968], [-9.108, 2.801, 24.968], [-11.256, 1.556, 24.968], [-9.108, 0.311, 24.968], [-11.256, 4.045, 24.968], [-13.404, 2.801, 24.968], [-13.404, 0.311, 24.968]]}, "structure_relaxed_by_DFT": {"cell_angstrom": [[0.0, 4.979, 0.0], [-12.888, 0.0, 0.0], [0.0, 0.0, 30.468]], "elements": ["N", "N", "Mg", "Mg", "Si", "Si", "N", "N", "N", "N", "Si", "Si", "Mg", "Mg", "N", "N", "N", "N", "Mg", "Mg", "Si", "Si", "N", "N", "N", "N", "Si", "Si", "Mg", "Mg", "N", "N", "N", "N", "Mg", "Mg", "Si", "Si", "N", "N", "N", "N", "Si", "Si", "Mg", "Mg", "N", "N", "N", "N", "Mg", "Mg", "Si", "Si", "N", "N", "N", "N", "Si", "Si", "Mg", "Mg", "N", "N", "Zn", "Zn", "Zn", "Zn", "Zn", "Zn", "Zn", "Zn", "Zn", "Zn", "Zn", "Zn", "Zn", "Zn", "Zn", "Zn", "Zn", "Zn", "Zn", "Zn", "Zn", "Zn", "Zn", "Zn", "Zn", "Zn", "Zn", "Zn", "Zn", "Zn", "Zn", "Zn", "Zn", "Zn", "Zn", "Zn", "Zn", "Zn", "Zn", "Zn", "Zn", "Zn", "Zn", "Zn", "Zn", "Zn", "Zn", "Zn"], "positions_angstrom": [[-5.499, 4.513, 5.5], [-11.943, 4.513, 5.5], [-5.625, 2.503, 5.537], [-12.069, 2.503, 5.537], [-2.481, 2.601, 6.056], [-8.925, 2.601, 6.056], [-2.608, 4.218, 5.852], [-9.052, 4.218, 5.852], [-3.867, 1.714, 6.28], [-10.311, 1.714, 6.28], [-4.124, 4.934, 6.349], [-10.567, 4.934, 6.349], [-0.771, 4.92, 6.391], [-7.215, 4.92, 6.391], [-0.985, 2.024, 6.592], [-7.428, 2.024, 6.592], [-4.21, 4.555, 8.116], [-10.654, 4.555, 8.116], [-4.063, 2.438, 8.281], [-10.506, 2.438, 8.281], [-0.795, 2.505, 8.318], [-7.239, 2.505, 8.318], [-0.62, 4.223, 8.411], [-7.064, 4.223, 8.411], [-5.841, 1.727, 8.925], [-12.285, 1.727, 8.925], [-5.635, 0.001, 9.025], [-12.079, 0.001, 9.025], [-2.43, 4.919, 9.099], [-8.874, 4.919, 9.099], [-2.22, 2.043, 9.228], [-8.664, 2.043, 9.228], [-5.455, 4.54, 10.727], [-11.901, 4.545, 10.729], [-5.661, 2.435, 10.862], [-12.106, 2.444, 10.861], [-2.412, 2.502, 10.926], [-8.855, 2.494, 10.927], [-2.604, 4.228, 11.029], [-9.052, 4.221, 11.039], [-3.841, 1.738, 11.542], [-10.288, 1.738, 11.539], [-4.029, 0.007, 11.645], [-10.476, 0.009, 11.65], [-0.81, 4.937, 11.757], [-7.25, 4.914, 11.762], [-0.994, 2.074, 11.877], [-7.44, 2.047, 11.873], [-4.214, 4.521, 13.33], [-10.675, 4.542, 13.344], [-4.032, 2.432, 13.497], [-10.463, 2.434, 13.486], [-0.864, 2.521, 13.581], [-7.3, 2.458, 13.585], [-0.65, 4.259, 13.719], [-7.091, 4.19, 13.717], [-5.847, 1.685, 14.19], [-12.291, 1.779, 14.214], [-5.627, -0.051, 14.269], [-12.079, 0.026, 14.286], [-2.464, -0.035, 14.49], [-8.906, -0.097, 14.481], [-2.277, 2.056, 14.452], [-8.72, 1.996, 14.449], [-2.923, 0.246, 17.677], [-2.33, 2.397, 16.35], [-5.598, 1.871, 16.188], [-7.281, 0.518, 17.776], [-5.081, 4.332, 16.554], [-6.878, 3.009, 18.02], [-8.702, 2.149, 16.36], [-11.535, -0.131, 16.634], [-9.363, 4.107, 17.78], [-12.068, 2.421, 16.13], [-13.36, 1.34, 18.005], [-13.701, 3.831, 17.773], [-3.279, 1.497, 20.246], [-3.047, 3.953, 20.188], [-4.062, 2.676, 18.171], [-6.965, 1.63, 20.22], [-5.105, 0.103, 19.082], [-7.243, 4.104, 20.228], [-9.709, 2.83, 20.247], [-10.494, 1.642, 18.127], [-9.465, 0.387, 20.197], [-11.559, 4.238, 19.171], [-13.449, 2.711, 20.221], [-13.72, 0.24, 20.224], [-3.374, 0.306, 22.552], [-3.374, 2.795, 22.552], [-5.522, 1.55, 22.552], [-7.67, 0.306, 22.552], [-5.522, 4.04, 22.552], [-7.67, 2.795, 22.552], [-9.818, 1.55, 22.552], [-11.966, 0.306, 22.552], [-9.818, 4.04, 22.552], [-11.966, 2.795, 22.552], [-14.114, 1.55, 22.552], [-14.114, 4.04, 22.552], [-2.658, 1.55, 24.922], [-2.658, 4.04, 24.922], [-4.806, 2.795, 24.922], [-6.954, 1.55, 24.922], [-4.806, 0.306, 24.922], [-6.954, 4.04, 24.922], [-9.102, 2.795, 24.922], [-11.25, 1.55, 24.922], [-9.102, 0.306, 24.922], [-11.25, 4.04, 24.922], [-13.398, 2.795, 24.922], [-13.398, 0.306, 24.922]]}, "work_of_adhesion_is_capped": "The calculated work to part is larger than the metal's own work of cohesion, so the work of adhesion is the latter. The work to part is the interface's, and a margin of under about 0.1 J/m² doesn't settle which would break first.", "notes_on_the_results": {"warnings": ["To fit the cell, the film's area is reduced by over 5%. The metal's surface energy is that strained film's. The comparison with measurements used unstrained ones, so it doesn't test this one.", "The work to part, the contact angle and any cap on the work of adhesion are the strained film's too. A thick film or a drop would shed the strain, and its values would need a less strained cell.", "In every placing that PET-MAD tried, some atom left its layer, so this interface is not abrupt."]}, "run_times": ["search of a film's placings with PET-MAD (112 atoms): 154 s on 16 vCPUs (AMD EPYC).", "r²SCAN+rVV10 relaxation of a slab, 6 runs (48 to 112 atoms): 43 to 1,201 s each on 16 vCPUs (AMD EPYC, Intel Xeon).", "r²SCAN+rVV10 levels of a slab (112 atoms): 82 s on 16 vCPUs (AMD EPYC).", "r²SCAN+rVV10 relaxation of a metal's crystal and slab, 2 runs (2 to 8 atoms): 16 to 37 s each on 16 vCPUs (AMD EPYC, Intel Xeon)."]}